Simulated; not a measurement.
{"formula": "Ba2B4Se13", "space_group": "P2_1/c", "property": "refractive index and optical absorption", "method": {"name": "r²SCAN by independent particles, moved to HSE06's gap, without excitons, local fields, phonons or spin–orbit coupling", "program": "dft", "known_error": "In our tests on 54 crystals with direct gaps over 1.2 eV, it missed the refractive index measured below the gap by 3% on average, while Abbe numbers were about a quarter too high, and absorption near the edge was often only half the measured."}, "notes": ["The onsets share the error of HSE06's gap. In our tests on 150 semiconductors to which it gave 1 to 4 eV, HSE06 missed the measured gap by 0.3 eV on average, and was up to about 1 eV too narrow in ionic ones.", "The remaining notes are on the crystal's structure and ground state.", "The gap in r²SCAN is typically 20 to 30% too narrow, by our tests."], "values": {"refractive_index_at_long_wavelengths": 2.46, "electronic_permittivity": 6.06, "refractive_index_at_589_nm": 2.67, "refractive_index_at_589_nm_by_polarisation": {"along b": 2.45, "at 24° from c": 2.59, "at 38° from a": 2.95}, "birefringence_at_long_wavelengths": 0.347, "birefringence_at_589_nm": 0.501, "abbe_number": null, "onset_of_direct_absorption_at_1_per_μm_eV": 2.48, "onset_above_band_gap_eV": 0.23, "onset_of_direct_absorption_at_10_per_μm_eV": 3.01, "direct_absorption_at_589_nm_per_μm": 0, "efficiency_of_an_ideal_solar_cell_0.5_μm_thick_by_direct_absorption_percent": 11.6}, "structure": {"cell": {"a": 12.89, "b": 11.791, "c": 13.103, "beta": 103.54}, "sites": [["Ba", "4e", 0.1028, 0.1008, 0.2197], ["Ba", "4e", 0.3624, 0.5909, 0.1081], ["B", "4e", 0.0299, 0.726, 0.0876], ["B", "4e", 0.2167, 0.2204, 0.52], ["B", "4e", 0.2368, 0.7314, 0.2948], ["B", "4e", 0.4842, 0.7269, 0.3993], ["Se", "4e", 0.0395, 0.1501, 0.8381], ["Se", "4e", 0.0864, 0.1153, 0.4878], ["Se", "4e", 0.1026, 0.6823, 0.4905], ["Se", "4e", 0.1323, 0.6254, 0.1951], ["Se", "4e", 0.1655, 0.6734, 0.8915], ["Se", "4e", 0.1849, 0.1131, 0.9844], ["Se", "4e", 0.2821, 0.2061, 0.6777], ["Se", "4e", 0.2976, 0.6422, 0.7144], ["Se", "4e", 0.3107, 0.1433, 0.433], ["Se", "4e", 0.3543, 0.621, 0.3706], ["Se", "4e", 0.419, 0.1545, 0.1857], ["Se", "4e", 0.4415, 0.6087, 0.8637], ["Se", "4e", 0.4552, 0.2255, 0.9426]], "relaxed_in": "r²SCAN", "starting_structure": "a measured one from the Crystallography Open Database"}, "ground_state": {"method": "r²SCAN", "program": "dft", "energy_above_hull_meV_per_atom": 0, "magnetic_order": "none"}, "notes_on_the_results": {"notes": ["Every transition is moved up by 0.63 eV, which makes the least direct gap 2.26 eV, as in HSE06. That is also its band gap, to within 0.02 eV.", "The transition across r²SCAN's least direct gap, at Γ, is forbidden or nearly so: its Kane energy 2|p|²/m is under 0.01 eV. The first transition at that point whose mean Kane energy is 1 eV or more lies 1.32 eV higher.", "Some polarisation reaches 1 per μm at 2.45 eV, and at 2.69 eV all of them do, a spread of 0.24 eV. The first polarisation lies perpendicular to the ab plane and the last at 9° from a, 80° apart.", "Up to 9 eV, the mean ε₂, smoothed by 0.1 eV, has peaks of 4.1 at 3.6 eV and 8.2 at 6.9 eV.", "The mean index rises by 0.2753 from 656 to 486 nm, for an Abbe number of 6.1, which doesn't count, since the crystal absorbs at or near those wavelengths.", "Sunlight (AM1.5G) offers 9.8 mA/cm² above the band gap of 2.25 eV, of which a film 500 nm thick on a mirror, with no reflection at its front, absorbs 6.5. With only the radiative loss of a perfect absorber with that gap, a film's efficiency would be 11.6%."]}, "run_times": {"this_property": ["HSE06 single point with band energies (76 atoms, 2 k-points, bands at 1 k-point): 66 s on 32 vCPUs (AMD EPYC).", "r²SCAN single point with independent-particle optics (76 atoms, 12 k-points, 868 bands, k·p interpolation between the k-points): 4.1 min on 16 vCPUs (AMD EPYC).", "r²SCAN single point with independent-particle optics (76 atoms, 12 k-points, 1 k-point for the optics, 171 empty bands): 1.9 min on 16 vCPUs (AMD EPYC).", "Together these used 2.2 vCPU-hours."]}}